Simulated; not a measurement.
{"formula": "Ti4CBi2", "space_group": "Pbam", "property": "relaxed structure and formation energy", "method": {"name": "r²SCAN", "program": "dft", "known_error": "On compounds other than oxides and halides in our tests, it missed measured formation enthalpies by 0.06 eV per atom and volumes by 1.6% on average. Its competing phases and elements may have used any of our builds. Put on one zero, their energies agreed within 0.13 meV per atom in nine of ten, but about one magnetic run in fifty ended in another state."}, "notes": ["A learned potential took the relaxation's first steps, and DFT finished it. No distortion of lower symmetry was looked for, except any that an order of spins or orbitals brings, so the crystal may be unstable against one.", "The values with spin–orbit coupling rest on a further run, with no atom moved and the spins started along c. All the others leave it out. In our tests on four compounds of Pb, formation energies lay 0.12 eV per atom below measured enthalpies on average without the coupling, and 0.03 below with it.", "The hull is built from a list of measured and predicted phases of these elements, in the same method. Most of those were relaxed by a learned potential and then loosely by DFT, which in a few left the potential's cell as it was.", "In our tests the cohesive energies of 22 transition metals missed by 0.4 eV per atom on average, and a compound carries its elements' errors in proportion.", "Without spin–orbit coupling, which lowers free atoms of Tl, Pb, Bi and Po, the cohesive energy is too high.", "The states at the Fermi level are averaged over about 0.1 eV.", "A label such as Ti1 counts that element's sites, in the structure's order.", "The formation energy is relative to ω-Ti (lower in r²SCAN than its usual form), graphite and rhombohedral Bi.", "Our list of phases has no other structure of this formula, so none was compared."], "caution": "Some of these results are doubtful; see the notes after them.", "structure": {"cell": {"a": 7.082, "b": 10.497, "c": 3.488}, "sites": [["Ti", "4g", 0.1218, 0.1749, 0], ["Ti", "4h", 0.1665, 0.9387, 0.5], ["C", "2a", 0, 0, 0], ["Bi", "4h", 0.0623, 0.6545, 0.5]], "relaxed_in": "r²SCAN", "before_relaxation": {"source": "a calculated one from the Alexandria database", "space_group": "Pbam", "cell": {"a": 7.2, "b": 10.547, "c": 3.442}, "sites": [["Ti", "4g", 0.1232, 0.1751, 0], ["Ti", "4h", 0.1654, 0.9369, 0.5], ["C", "2a", 0, 0, 0], ["Bi", "4h", 0.0614, 0.6522, 0.5]]}}, "values": {"formation_energy_eV_per_atom": -0.425, "energy_above_hull_meV_per_atom": 69, "cohesive_energy_eV_per_atom": 4.84, "band_gap_eV": 0.0, "states_at_fermi_level_per_eV_per_atom": 0.7, "unenhanced_sommerfeld_coefficient_mJ_per_K2_per_mol_of_atoms": 1.65, "density_g_per_cm3": 7.96, "volume_Å3_per_atom": 18.52, "magnetic_order": "ferromagnetic", "kind_of_order_is_decided_in_this_method": false, "net_moment_μB_per_formula_unit": 0.74, "formation_energy_with_spin_orbit_eV_per_atom": -0.402, "band_gap_with_spin_orbit_eV": 0.0, "states_at_fermi_level_with_spin_orbit_per_eV_per_atom": 0.7, "dimensions_of_bonding": 3, "is_polar": false, "nearest_neighbours_Å": {"Ti–C": 2.03, "Ti–Bi": 2.82}, "neighbours": {"Ti1": "1 C at 2.03 Å, 4 Bi (2 at 2.82 and 2 at 2.85 Å) and 6 Ti (2 at 2.94, 2 at 3.05 and 2 at 3.49 Å)", "Ti2": "2 C at 2.20 Å (105° apart), 7 Ti (5 at 2.69 to 3.05 and 2 at 3.49 Å) and 3 Bi (2 at 2.97 and 1 at 3.07 Å)", "C": "6 Ti (2 at 2.03 and 4 at 2.20 Å) [CTi₆ octahedron, angles 75 to 105°]", "Bi": "7 Ti at 2.82 to 3.07 Å and 1 Bi at 3.36 Å"}, "lowest_mixture_of_other_formulas": [{"formula": "Ti3CBi", "space_group": "Cmcm", "share_of_atoms": 0.536, "formation_energy_eV_per_atom": -0.588, "structure_is_from": "OQMD"}, {"formula": "Ti5Bi4", "space_group": "I4/m", "share_of_atoms": 0.321, "formation_energy_eV_per_atom": -0.259, "structure_is_from": "Alexandria"}, {"formula": "Ti2CBi", "space_group": "P2_1/m", "share_of_atoms": 0.143, "formation_energy_eV_per_atom": -0.673, "structure_is_by_analogy": true}], "energy_above_that_mixture_meV_per_atom": 69}, "notes_on_the_results": {"notes": ["The magnetic order is undecided, since the lowest states are too close to rank with confidence. DFT often gives a metal weak moments that the real one lacks, so this one's may not be real."]}, "run_times": {"relaxation_and_ground_state": ["The learned potential PET-MAD, first guess at the structure, which DFT may not use (14 atoms): 13 s on 4 vCPUs (AMD EPYC).", "r²SCAN single point, 6 runs (14 atoms): from 22 s (40 k-points, spin-polarised) to 3.8 min (120 k-points, spin-polarised, light settings) on 4 vCPUs (Intel Xeon), summing to 8.1 min.", "r²SCAN single point, 15 runs: from 12 s (14 atoms, 144 k-points, spin-polarised, light settings) to 78 s (28 atoms, 64 k-points, spin-polarised, light settings) on 16 vCPUs (Intel Xeon), summing to 9.4 min.", "r²SCAN relaxation (14 atoms, 162 k-points, spin-polarised, 6 steps): 49 s on 16 vCPUs (Intel Xeon).", "r²SCAN single point with band energies (14 atoms, 336 k-points, bands at 170 k-points, spin-polarised): 47 s on 16 vCPUs (Intel Xeon).", "r²SCAN single point with density of states (14 atoms, 72 k-points, 576-point k-mesh for the density of states, spin-polarised): 15 s on 16 vCPUs (AMD EPYC).", "r²SCAN+SOC single point with density of states (14 atoms, 72 k-points, 576-point k-mesh for the density of states): 96 s on 16 vCPUs (Intel Xeon).", "Together these used 4.0 vCPU-hours."]}}